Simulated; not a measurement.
{"formula": "LiBaPuTe3", "space_group": "Cmcm", "property": "electric field gradients and quadrupole couplings", "method": {"name": "r²SCAN+rVV10", "program": "dft", "known_error": "In our tests on 74 crystals, none a known magnet or with a U, 83 quadrupole couplings lay typically 10% from the measured ones, but small ones can be far off, and in four salts with nearly degenerate d orbitals Fe's Mössbauer splittings were mostly 1.6 to 3 times too large."}, "notes": ["The gradients are for atoms at rest. Vzz is the tensor's principal value of largest size. A coupling is the size of eQVzz/h, for the isotope's tabulated quadrupole moment Q (Stone, IAEA, INDC(NDS)-0833, 2021). A site's number counts its element's sites in the structure's order.", "Spin–orbit coupling is left out, which can move the gradients at and beside Pu and Te. In our tests it moved some heavy elements' by next to nothing, and Bi's in Bi₂Se₃ by over half.", "The gradients are those of the magnetic state, whose order, uneven filling of the orbitals or slight distortion can give a site a gradient or an asymmetry that the structure's symmetry forbids. Where it makes a site's atoms differ, the largest is given. An NQR line leaves out the hyperfine field of that order, which would split it.", "The remaining notes are on the crystal's structure and ground state.", "A partly filled 5f shell has several states in r²SCAN, and a calculation can end in one that is up to 0.1 eV per atom above the lowest, with another gap and another ranking of the magnetic orders.", "With moments on an open 5f shell, the gap in r²SCAN+rVV10 was typically one to two thirds of HSE06's in our tests, both without spin–orbit coupling, which may narrow them.", "With spin–orbit coupling a gap in r²SCAN+rVV10 is usually too narrow, so it needn't be nearer the real one than the gap without.", "r²SCAN+rVV10 can choose the wrong magnetic order, or give one to a crystal that really has none."], "caution": "Some of these results are doubtful; see the notes after them.", "values": {"sites": {"Li": {"Vzz_1e21_V_per_m2": -0.033, "asymmetry": 0.05, "Vzz_axis": "along c", "isotope": "7Li", "quadrupole_coupling_size_MHz": 0.032, "highest_NQR_line_MHz": 0.016}, "Ba": {"Vzz_1e21_V_per_m2": -3.17, "asymmetry": 0.29, "isotope": "137Ba", "quadrupole_coupling_size_MHz": 18.1, "highest_NQR_line_MHz": 9.17}, "Pu": {"Vzz_1e21_V_per_m2": null}, "Te1": {"Vzz_1e21_V_per_m2": 1.74, "asymmetry": 0.12}, "Te2": {"Vzz_1e21_V_per_m2": 2.69, "asymmetry": 0.81}}}, "structure": {"cell": {"a": 4.623, "b": 14.78, "c": 11.613}, "sites": [["Li", "4c", 0, 0.4739, 0.25], ["Ba", "4c", 0, 0.7506, 0.25], ["Pu", "4a", 0, 0, 0], ["Te", "4c", 0, 0.0752, 0.25], ["Te", "8f", 0, 0.3622, 0.0604]], "relaxed_in": "r²SCAN+rVV10", "starting_structure": "a calculated one from the Open Quantum Materials Database"}, "ground_state": {"method": "r²SCAN+rVV10", "program": "dft", "energy_above_hull_meV_per_atom": 0, "magnetic_order": "antiferromagnetic"}, "notes_on_the_results": {"notes": ["In 10²¹ V/m², Vzz comes out as +9.49 (asymmetry 0.16) at Pu. That isn't given as a value, since the f shell may be partly filled, and this calculation can't be relied on for which of its orbitals are filled.", "Where the asymmetry is near 1, Vzz's sign and axis say little.", "The remaining notes are on the crystal's structure and ground state.", "The ground state's moments on plutonium are the spins alone, without the orbital moments that spin–orbit coupling brings. The real moments on plutonium, and their order, may be quite different, or they may vanish.", "In rougher runs, whose k-points may differ, another magnetic order lies only 3.8 meV per Pu above the one that is given, and has a gap in r²SCAN+rVV10 that is about 0.3 eV narrower.", "The ground state's band edges weren't searched for again with spin–orbit coupling, so its gap with that may be too wide."]}, "run_times": {"this_property": ["r²SCAN+rVV10 single point with electric field gradients (24 atoms, 48 k-points, spin-polarised): 2.8 min on 16 vCPUs (Intel Xeon)."]}}